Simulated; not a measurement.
{"step": "Ru(CH2CHCHCH2)(CO)3* → Ru(CH2CHCHCH2)(CO)2* + CO*", "face": "Ru(0001)", "about": "Part of a network of reactions for the thermal atomic layer deposition of Ru on itself. The slab was cut from the crystal at rev-vdW-DF2's lattice (a = 2.711, c = 4.276 Å), and is 6.4 Å thick, with its lowest 50% of atoms held. In rev-vdW-DF2's tests of this slab with Cl, CO and an adatom, a finer k-mesh than the energies' moved an energy of adsorption by up to 0.01 eV (0.5%), a wider cell (where the site was the same) by 0.01 eV (0.6%), and more held layers by 0.07 eV (3.3%), where the percentages are of those energies' mean size.", "method": "Plane-wave PAW DFT in our DFT code. rev-vdW-DF2 made the structures and vibrations, from starts that learned potentials proposed, and r²SCAN+rVV10, optB88-vdW and RPBE are single points on those structures. optB88-vdW is close kin to rev-vdW-DF2, so their agreement shows little, and RPBE has no dispersion, so it binds large fragments too weakly. A star marks what is adsorbed. Each fragment is alone in its cell on a clean face, where a film that grows is crowded and rough. Energies are electronic, with no zero-point energy unless they say so. The slab is Ru100, with its lowest 50 atoms held, in a cell of 1.59 nm² by 25 Å, with a dipole correction. Its k-mesh is 2×2 shifted for structures and 3×3 shifted for energies, which are extrapolated from a Gaussian smearing of 0.2 eV. Each energy had a search for lower electronic states. rev-vdW-DF2's also tested for a magnet, and the other methods have spin only where it found one. Wavenumbers are with the slab held still, so by the reduced mass the stretch of a bond to one of its atoms is too low, by up to about half where that atom is much the lighter. Reactants and products are each at their lowest found, and apart, from runs that aren't among those timed here. For a metal complex that any cycle doses, a whole silane, H2, O2, O3 and N2O, that is only among the forms in which it lands from the gas. Free molecules and solids were relaxed in rev-vdW-DF2 too, in cells and meshes of their own, and each method has one cutoff for them and the slab. Atoms count as bonded within 1.22 times the sum of their covalent radii plus 0.1 Å, and hollows of different stacking aren't told apart.", "search": "The learned potential PET-MAD began 18 scans and 40 guesses with the bonds half made, and refined the lowest, which it also tried at 24 other places. Another learned potential climbed from 32 copies of the lowest tops. DFT tried 3 of the lowest paths, and a lower one may exist. Moves between sites and conformers are taken to be faster than the step. One calculator jumped between all these structures, which is the likely cause of any warning on its trajectory's energy.", "known_errors": ["Against 15 barriers of small molecules on Ru, Rh, Ir and NiAl, derived from measurements (three are those of functionals that match molecular beams, one of them RPBE), the mean absolute error was 0.41 eV (46% of the mean size) in rev-vdW-DF2, 0.50 (55%) in r²SCAN+rVV10, 0.35 (39%) in optB88-vdW and 0.16 (18%) in RPBE. On average rev-vdW-DF2 put the 7 from the gas 0.56 eV (77%) too low, the 5 splittings on the surface 0.29 eV (31%) too low and the 3 recombinations 0.28 eV (22%) too high. In rev-vdW-DF2, 29 differences between them of over 0.2 eV (0.87 on average) were 58% off, and 86% had the right sign. So rev-vdW-DF2 missed our pass mark (0.2 eV and 25%, with differences under 50% off and 85% right in sign). RPBE met it. Trends between faces are barely tested. No measured case had a halogen, a precursor or a large ligand, or was on Mo or a silicide.", "In all 26 whole reactions that were checked against tabulated enthalpies (of metal halides, carbonyls and RuO₄), all four methods put the way from the gaseous precursor to the film too far uphill, by a mean 1.6 to 1.9 eV a molecule (47% to 57% of the mean size). Their spread doesn't show this error, and how it's shared among the steps is unknown.", "A random 162 steps were searched again on PET-MAD alone, about three times as hard and from another seed. In rev-vdW-DF2 its top was over 0.1 eV lower (about 14% of a typical barrier) in 24, and that much higher in 11. Only 10 of the lower ones were converged saddles that lead to the products, and those were at most 0.5 eV lower.", "As a test of the program alone, VASP made r²SCAN+rVV10 single points on the same structures for 1099 steps of smaller fragments without spin. Its barriers differed from our DFT code's by a mean 0.004 eV (0.6% of their mean size), and by at most 0.03."], "outcome": "The top is a saddle that was converged on DFT's forces, with a negative curvature along its mode. DFT relaxations from its two sides gave the structures before and after it. Those could stop at 0.05 eV/Å, so either may be a shelf and no true minimum.", "top_above_the_reactants_eV": {"r²SCAN+rVV10": 0.76, "RPBE": 0.67}, "top_above_the_free_molecule_eV": {"rev-vdW-DF2": -3.53, "r²SCAN+rVV10": -4.12, "optB88-vdW": -3.3, "RPBE": -0.94, "range": "3.18 eV, 107% of their mean size (0.82 eV without RPBE)", "signs": "agree"}, "reaction_energy_eV": {"rev-vdW-DF2": 0.14, "r²SCAN+rVV10": 0.19, "optB88-vdW": 0.03, "RPBE": -0.37, "range": "0.56 eV, 307% of their mean size (0.16 eV without RPBE)", "signs": "differ, but only by RPBE's"}, "rates": {"about": "By transition-state theory, at kT/h over the highest in free energy of the top and the two sides, with no tunnelling, diffusion or count of equivalent paths. Where two fragments meet, a constant is per site, and is to be multiplied by both coverages. The adsorbate's atoms vibrate harmonically on a rigid slab, with imaginary modes and those under 50 cm⁻¹ raised to that, which understates the entropy of what is loosely bound.", "°C": [200, 300, 400], "forward": {"rev-vdW-DF2_zero_point_change_to_the_top_eV": -0.06, "rev-vdW-DF2_prefactor_over_the_top_at_300_°C_per_s": "4.5e+13", "log10_rate_constant_per_s": {"rev-vdW-DF2": [6.7, 8.0, 8.9], "r²SCAN+rVV10": [6.1, 7.5, 8.5], "optB88-vdW": [6.7, 8.0, 8.9], "RPBE": [7.0, 8.3, 9.1], "range": [0.9, 0.8, 0.6], "range_without_RPBE": [0.6, 0.5, 0.4]}}, "backward": {"rev-vdW-DF2_zero_point_change_to_the_top_eV": -0.09, "rev-vdW-DF2_prefactor_over_the_top_at_300_°C_per_s": "2.3e+12", "log10_rate_constant_per_s": {"rev-vdW-DF2": [7.3, 8.2, 8.9], "r²SCAN+rVV10": [7.2, 8.2, 8.8], "optB88-vdW": [6.2, 7.3, 8.1], "RPBE": [2.2, 4.0, 5.3], "range": [5.1, 4.2, 3.6], "range_without_RPBE": [1.1, 0.9, 0.8]}}, "from_the_gas": {"about": "Of an ideal gas that is trapped at every collision, and then either leaves or takes this step, on 15 sites a nm².", "collisions_per_site_and_s_at_10_Pa": [5200.0, 4700.0, 4400.0], "log10_chance_per_collision": {"rev-vdW-DF2": [0.0, 0.0, 0.0], "r²SCAN+rVV10": [0.0, 0.0, 0.0], "optB88-vdW": [0.0, 0.0, 0.0], "RPBE": [0.0, 0.0, 0.0], "range": [0.0, 0.0, 0.0], "range_without_RPBE": [0.0, 0.0, 0.0]}}}, "in_rev-vdW-DF2": {"apart": {"Ru(CH2CHCHCH2)(CO)3*": "Ru to 3 Ru; C to 1 Ru (×3); C to 3 Ru (×2); H to 1 Ru", "Ru(CH2CHCHCH2)(CO)2*": "Ru to 3 Ru; C to 2 Ru; H to 1 Ru; C to 1 Ru (×2)", "CO*": "C to 1 Ru"}, "along_the_path": {"before": {"eV_against_the_top_on_the_structures_mesh": -0.68, "parting_Ru1–C12_Å": 1.94, "bonded": "Ru to 3 Ru; C to 1 Ru (×3); C to 3 Ru (×2); H to 1 Ru"}, "top": {"eV_against_the_top_on_the_structures_mesh": 0.0, "parting_Ru1–C12_Å": 2.83, "bonded": "Ru to 3 Ru; C to 1 Ru (×2); C to 3 Ru (×2); H to 1 Ru; C to 2 Ru"}, "after": {"eV_against_the_top_on_the_structures_mesh": -0.04, "parting_Ru1–C12_Å": 3.07, "bonded": "Ru to 3 Ru; C to 1 Ru (×2); C to 3 Ru (×2); H to 1 Ru; C to 2 Ru"}}, "at_the_top": {"bonds_to_the_slab_Å": {"Ru1–Ru(s)": [2.48, 2.63, 2.75], "C7–Ru(s)": [2.25], "C9–Ru(s)": [2.23, 2.32, 2.37], "H10–Ru(s)": [2.0], "C12–Ru(s)": [1.93, 2.33], "C14–Ru(s)": [1.99], "C16–Ru(s)": [2.02, 2.09, 2.15]}, "own_bonds_Å": {"Ru1–C2": 2.16, "Ru1–C5": 2.44, "C2–C5": 1.41, "C5–C7": 1.43, "C7–C9": 1.46, "C9–H10": 1.15, "C12–O13": 1.18, "Ru1–C14": 2.04, "C14–O15": 1.19, "Ru1–O17": 2.25, "C16–O17": 1.25}, "bader_charge_e": -1.19, "bader_charges_e": {"Ru1": 0.56, "C2": -0.14, "C5": -0.06, "C7": -0.09, "C9": -0.29, "C12": 0.67, "O13": -1.1, "C14": 0.7, "O15": -1.08, "C16": 0.41, "O17": -1.06}, "work_function_eV": {"clean": 5.29, "with_it": 5.08}, "d_band_centre_of_the_bonded_atoms_when_clean_eV": -1.46, "largest_move_of_a_slab_atom_Å": 0.14, "wavenumbers_cm-1": "159i 43 50 71 91 124 130 153 162 185 195 203 220 246 283 307 336 347 352 362 366 378 387 393 412 432 499 680 709 834 887 901 928 1017 1077 1113 1191 1203 1253 1293 1402 1409 1469 1763 1780 2451 2654 2999 3013 3033 3104", "structure_Å": "Ru1 0.00 0.00 2.12; C2 -1.13 0.55 3.88; H3 -1.19 -0.34 4.51; H4 -0.58 1.41 4.28; C5 -2.17 0.77 2.95; H6 -2.89 -0.04 2.77; C7 -2.42 2.02 2.31; H8 -1.75 2.84 2.61; C9 -3.69 2.45 1.74; H10 -3.87 3.56 1.96; H11 -4.60 1.88 2.08; C12 0.82 2.68 1.72; O13 0.99 3.07 2.82; C14 1.88 -0.80 2.10; O15 2.52 -1.04 3.07; C16 -1.04 -2.32 1.38; O17 -0.81 -2.05 2.58; Ru(s) 0.35 1.68 0.14; Ru(s) 1.73 -0.71 0.11; Ru(s) -1.04 -0.69 -0.02; Ru(s) -2.40 1.66 0.09; Ru(s) -5.11 1.63 0.03; Ru(s) -3.76 4.02 0.02; Ru(s) 1.70 4.04 0.04; Ru(s) -2.41 -3.06 0.09; Ru(s) 0.37 -3.10 0.06"}}, "notes": ["Whatever has over nine atoms other than H is in a wider cell than the rest. Each energy is taken against its own cell's clean slab."], "notes_on_the_results": {"doubts": ["Ru(CH2CHCHCH2)(CO)3* has a ligand that touches its Ru only by another atom than the usual C, which is 2.66 Å away."]}, "run_times": ["a search for a fragment's poses with the learned potential PET-MAD (117 atoms): 2,322 s on 16 vCPUs (AMD EPYC).", "a search for a step's saddles with the learned potential PET-MAD (117 atoms): 2,323 s on 16 vCPUs (AMD EPYC).", "rev-vdW-DF2 search for a saddle and its ends in our DFT code, with the learned potential PET-MAD choosing the steps, 3 runs (117 atoms): 1,044 to 10,448 s each on 16 vCPUs (AMD EPYC).", "rev-vdW-DF2 relaxation of a slab in our DFT code (100 atoms): 82 s on 16 vCPUs (AMD EPYC).", "rev-vdW-DF2 single point on a slab in our DFT code, with a search for lower electronic states, 2 runs (100 atoms): 47 to 779 s each on 16 vCPUs (AMD EPYC).", "r²SCAN+rVV10 single point on a slab in our DFT code, with a search for lower electronic states, 2 runs (100 to 117 atoms): 266 to 619 s each on 16 vCPUs (AMD EPYC).", "optB88-vdW single point on a slab in our DFT code, with a search for lower electronic states, 2 runs (100 to 117 atoms): 78 to 211 s each on 16 vCPUs (AMD EPYC).", "RPBE single point on a slab in our DFT code, with a search for lower electronic states, 2 runs (100 to 117 atoms): 54 to 157 s each on 16 vCPUs (AMD EPYC).", "searches for saddles and their ends with a learned potential, and not DFT (117 atoms): 37 s on one shared H100.", "rev-vdW-DF2 relaxation of a held top in our DFT code, with the learned potential PET-MAD choosing the steps (117 atoms): 244 s on 16 vCPUs (AMD EPYC).", "a run of our DFT code that needed more memory (117 atoms): 841 s on 16 vCPUs (AMD EPYC).", "rev-vdW-DF2 single point on a slab in our DFT code, with a search for lower electronic states (117 atoms): 812 s on 32 vCPUs (AMD EPYC).", "rev-vdW-DF2 force constants of an adsorbate by finite differences in our DFT code, 3 runs (117 atoms): 1,681 to 1,915 s each on 16 vCPUs (AMD EPYC, Intel Xeon)."]}